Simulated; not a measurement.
{"formula": "Y3SiTe2", "space_group": "Immm", "property": "surface energy and work function", "of": {"face": "(0 1 1)", "terminations": ["Y, with Si at 0.79 Å beneath it as cut", "Te, with Y at 0.95 Å beneath it as cut"]}, "method": {"name": "r²SCAN+rVV10 on a slab", "program": "dft", "known_error": "In our r²SCAN tests, work functions were 0.2 eV too low on average and up to 0.7 (37 faces of 16 crystals), and five elements' mean surface energies within 21% of measurement; compounds' are untested."}, "notes": ["The surface stress is rough: in our test on one face of a metal, it went from 0.8 to 1.9 N/m with the mesh and the thickness.", "The cut breaks 13.1 Y–Te (3.03 to 3.17 Å) and 3.3 Y–Si (3.01 Å) bonds per nm², for the two new faces together.", "The slab's two sides differ, so its energy and stress are their means, and any pair of numbers is in the order of the terminations.", "The slab is bare and stoichiometric. A learned potential (PET-OMat) chose its cut and starting positions, from which r²SCAN+rVV10 relaxed it, with its middle held. A reconstruction may have been missed, and no other thickness was tried.", "The values leave out spin–orbit coupling."], "values": {"mean_surface_energy_J_per_m2": 1.11, "work_function_eV": [2.82, 4.59], "mean_tensile_surface_stress_averaged_over_directions_N_per_m": 0.4, "outer_atoms_move_out_from_slab_middle_A": [{"Y": -0.13}, {"Te": 0.04}]}, "structure": {"cell": {"a": 4.247, "b": 6.022, "c": 13.027}, "sites": [["Y", "2a", 0, 0, 0], ["Y", "4i", 0, 0, 0.3546], ["Si", "2d", 0.5, 0, 0.5], ["Te", "4j", 0.5, 0, 0.1735]], "relaxed_in": "r²SCAN+rVV10", "starting_structure": "a calculated one, made by putting other elements into a structure from the Materials Project or the Crystallography Open Database and relaxing it with the learned potential PET-OMat", "slab": {"atoms": 18, "thickness_A": 16.4, "surface_cell": {"a": 4.25, "b": 7.48, "gamma": 73.5}}}, "ground_state": {"method": "r²SCAN+rVV10", "program": "dft", "energy_above_hull_meV_per_atom": 20, "magnetic_order": "none"}, "notes_on_the_results": {"notes": ["Another cut of this face gives 1.04 J/m², as the mean of its two sides.", "Another cut of this face gives 1.13 J/m².", "The remaining notes are on the crystal's structure and ground state.", "The crystal lies 20 meV per atom above another structure of this formula, one built by analogy with a form of Nd₃SiTe₂, in space group Fddd."]}, "run_times": {"this_property": ["The learned potential PET-OMat, first guess at the structure, which DFT may not use (6 atoms): 17 s on 4 vCPUs (AMD EPYC).", "The learned potential PET-OMat, screening and relaxations of candidate slabs, 3 runs (at most 112 atoms): from 19 s (1 face) to 2.0 min (14 faces) on 16 vCPUs, summing to 2.8 min.", "r²SCAN+rVV10 relaxation in a fixed cell, 5 runs (cell with vacuum): from 11 s (12 atoms, 54 k-points, 4 steps) to 76 s (36 atoms, 25 k-points, 4 steps) on 16 vCPUs, summing to 4.2 min.", "r²SCAN+rVV10 single point, 9 runs: from 13 s (6 atoms, 1,430 k-points) to 2.5 min (36 atoms, 56 k-points, cell with vacuum) on 16 vCPUs, summing to 7.8 min.", "Together these used 4.0 vCPU-hours.", "These runs were for 5 cuts of its faces together."]}}